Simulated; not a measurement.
{"formula": "Y", "space_group": "P6_3/mmc", "property": "sound speeds, the Debye temperature, and rough estimates of the thermal conductivity", "method": {"name": "Christoffel's equation for sound, starting from the crystal as relaxed in revPBE", "program": "dft", "run_in": "revPBE", "by_quantity": ["Debye temperature, longitudinal speed of sound, transverse speed of sound: revPBE, from the elastic constants"], "in_general": "The elastic constants, from strained cells in the ground state's own method, give the speeds and the Debye temperature. Cahill's model gives the conductivity of a glass, and Slack's formula a rough one for the crystal, with no scattering calculated and the anharmonicity guessed from Poisson's ratio. In our test on 51 measured crystals, with r²SCAN's elastic constants, Slack's was typically off by a factor of 2.6, either way. The ground state's own program gives the stresses. Our own scripts fit the elastic constants to them, and apply the published formulas."}, "values": {"longitudinal_sound_speed_of_a_polycrystal_in_km/s": 4.1, "shear_sound_speed_of_a_polycrystal_in_km/s": 2.43, "Debye_mean_of_the_sound_speeds_in_km/s": 2.69, "highest_sound_speed_in_any_direction_in_km/s": 4.22, "lowest_sound_speed_in_any_direction_in_km/s": 2.37, "acoustic_impedance_of_a_polycrystal_in_MRayl": 17.9, "Debye_temperature_from_the_elastic_constants_in_K": 247, "least_lattice_thermal_conductivity_at_300_K_by_Cahill's_model_in_W/(m_K)": 0.46, "lattice_thermal_conductivity_at_300_K_by_Slack's_formula_in_W/(m_K)": null}, "structure": {"cell": {"a": 3.689, "c": 5.73}, "sites": [["Y", "2c", "1/3", "2/3", 0.25]], "relaxed_in": "revPBE", "starting_structure": "a measured one from the Crystallography Open Database"}, "notes_on_the_results": {"notes": ["Sound, from the elastic constants by the DFT code's revPBE: in a polycrystal 4.10 km/s lengthwise and 2.43 in shear, from a bulk modulus of 39.3 GPa, a shear modulus of 25.7 GPa and a density of 4.37 g/cm³. Its acoustic impedance is 17.9 MRayl.", "The three waves' speeds in km/s are 4.13, 2.40 and 2.37 along a; 4.22, 2.37 and 2.37 along c. Over all directions they range from 2.37 to 4.22.", "Debye temperature: 247 K, from a mean speed of 2.69 km/s, which is over the single crystal's directions and weights the slowest waves most.", "Cahill's model gives 0.46 W/(m K) at 300 K for the conductivity that its lattice would have as a glass, which is roughly the least that it could have.", "In revPBE it is a metal, whose electrons carry and scatter heat, so Slack's estimate is left out."]}, "run_times": {"this_calculation": ["revPBE relaxation in a fixed cell for the elastic constants, 2 runs (2 atoms, 6,776 k-points, 1 step): 3 s each on 4 vCPUs (AMD EPYC).", "revPBE relaxation in a fixed cell for the elastic constants, 2 runs (2 atoms, 6,776 k-points, 3 steps): 12 to 18 s each on 16 vCPUs (AMD EPYC).", "Together these used 8.4 vCPU-minutes."]}}